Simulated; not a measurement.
{"formula": "Hf6MnSn2", "space_group": "P-62m", "property": "magnetic ordering temperature, exchange couplings and magnons", "method": {"name": "r²SCAN linear response, with a classical Monte Carlo", "program": "The DFT code and UppASD 6.0.2"}, "notes": ["The spins are turned slightly, with all the electrons free to relax, and the energy is mapped on E = −Σ J e·e over pairs of unit vectors, so a positive J favours parallel spins.", "The Curie–Weiss temperature is much rougher than an ordering temperature, and can have the wrong sign where couplings compete.", "A coupling's neighbours are the number of such pairs that an atom of its first site has, on average.", "The values leave out spin–orbit coupling.", "The remaining notes are on the crystal's structure and ground state.", "r²SCAN can give a metal moments that are too large, or that the real one lacks, and can choose the wrong order."], "structure": {"cell": {"a": 7.721, "c": 3.68}, "sites": [["Hf", "3f", 0.3916, 0, 0], ["Hf", "3g", 0.7576, 0, 0.5], ["Mn", "1a", 0, 0, 0], ["Sn", "2d", "1/3", "2/3", 0.5]], "relaxed_in": "r²SCAN", "starting_structure": "a calculated one from the Open Quantum Materials Database"}, "values": {"curie_temperature_K": 279, "mean_field_temperature_K": 517, "curie_weiss_temperature_K": 517, "model_keeps_the_order": true, "magnon_bandwidth_meV": 210, "spin_wave_stiffness_meV_Å2": 390, "exchange_stiffness_pJ_per_m": 2.2, "mean_spins_with_what_they_induce_μB": {"Mn": 2.7}, "chief_couplings": [{"pair": "Mn–Mn", "distance_Å": 3.68, "neighbours": 2, "J_meV": 54.6}, {"pair": "Mn–Mn", "distance_Å": 7.72, "neighbours": 6, "J_meV": -2.8}, {"pair": "Mn–Mn", "distance_Å": 8.55, "neighbours": 12, "J_meV": 2.4}, {"pair": "Mn–Mn", "distance_Å": 10.67, "neighbours": 12, "J_meV": 0.9}]}, "ground_state": {"method": "r²SCAN", "program": "dft", "energy_above_hull_meV_per_atom": 5, "magnetic_order": "ferromagnetic"}, "notes_on_the_results": {"notes": ["In this calculation it is a metal.", "All of one atom's couplings add up to: Mn +134 meV. The model fades them out between 12 and 24 Å, and each sum is of the faded ones, though the chief couplings are given whole.", "In the model this order is stable against every small turn, so no spiral, canting or other order lies lower.", "The magnons are from linear spin-wave theory without anisotropy. Their stiffness is the geometric mean of three principal values that run from 270 to 850 meV Å². The higher magnons would be broadened by the electrons' spin flips.", "The response is on a k-mesh of 686 points, with a smearing of 0.1 eV.", "A metal's distant couplings converge slowly. In our test on 142 metals of up to 16 atoms, by the force theorem, a k-mesh 1.5 times as fine, with the couplings faded out by 36 Å, changed the mean-field temperature by a median 1%. It changed those stiffnesses and magnon speeds that we would give as values by a median 3%, and one in ten by over 14%, and it reversed the order's stability against small turns in 9 of the metals."]}, "run_times": {"this_property": ["r²SCAN single point (9 atoms, 128 k-points, spin-polarised, light settings): 23 s on 4 vCPUs (AMD EPYC).", "r²SCAN single point with exchange couplings (9 atoms, 686 k-points, spin-polarised): 10 min on 16 vCPUs (Intel Xeon).", "UppASD, classical Heisenberg Monte Carlo temperature scan with the model's ground state and spin waves (1 spin and 156 couplings per cell, supercells of some thousands of spins): 2.9 min on 2 vCPUs (AMD EPYC).", "Together these used 2.9 vCPU-hours."]}}